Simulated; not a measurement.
{"title": "B₂H₆(g) → BH₃* + BH₃(g), at the two atoms of one dimer (bare Ge and bare Ge) on otherwise H-covered Si(001)-2×1, with its top three layers of Ge", "sort": "dissociative adsorption", "process": "epitaxy on Si from the vapour, or its doping, pretreatment or contamination", "equation": "B₂H₆(g) → BH₃* + BH₃(g)", "surface": "H-covered Si(001)-2×1, with its top three layers of Ge: rows of dimers, eight to a cell. Each dangling bond bears H, except at the reacting site. The site is the two atoms of one dimer (Ge and Ge), which are bare. What it costs to uncover a site isn't counted. In the equation, * marks a group on the surface.", "molecules": ["diborane"], "series": [{"series": "dissociative adsorption, as the top layers change (reaction: B₂H₆(g) → BH₃* + BH₃(g); crystal: Si; face: (001)-2×1; cover of the other sites: H; site: the two atoms of one dimer)", "what_changes": "the top layers", "here": "with its top three layers of Ge, at the two atoms of one dimer (bare Ge and bare Ge)"}], "method": {"slab": "The slab has 7 atomic layers, and was built at the bulk's r²SCAN+rVV10 lattice constants. Its lowest two layers are held, as is the underside's ending of H. The top's reconstruction and cover were chosen, and weren't tested against others. For this record DFT relaxed all but the 64 held atoms of the slab's 158 (Ge₄₈Si₆₄H₄₆), in a periodic cell of 15.37 by 15.37 Å at 90° (2.36 nm²) that is 27.5 Å high.", "dft": "Plane-wave PAW DFT in our DFT code, with a cutoff of 510 eV (around which the plane waves fade out), the single k-point (0.25, 0.25), Gaussian smearing of 0.02 eV and a dipole correction. Each gas is one molecule in a box, at the same cutoff. Structures were converged on r²SCAN+rVV10's own forces, to 0.03 eV/Å unless a doubt says otherwise, by our optimiser, in which a learned potential only chooses the next point. Each energy is then a single point with a search for lower electronic states, magnetic ones included. The values in HSE06-D3(BJ), rev-vdW-DF2, RPBE and ωB97M-V are such single points on r²SCAN+rVV10's structures, and not those methods' own minima or saddles. RPBE has no dispersion term, so can put a state that dispersion binds, as it does a large adsorbed molecule, far too high.", "search": "Paths were searched with the potential PET-MAD (PET-MAD-S 1.6, learned from r²SCAN without spin), with D3(BJ) added. From 2 choices of reacting atoms it relaxed 334 poses with the bonds half made, tried to climb from 54 of them to saddles, and drove the bonds from 30 other starts, and found 14 paths, repeats included. 3 of the lowest paths were then tried in DFT. A path, or another reaction altogether, may exist.", "zero_point_terms": "They are harmonic, from the vibrations of 12 atoms at and around the reacting bonds, with all the others held. Each is for r²SCAN+rVV10's own states, and needn't suit a method whose value is between others.", "warnings": "The optimiser's points go through the program's interface for dynamics, which can warn of a trajectory's energy whenever the search jumps to an unrelated structure. A real change of electronic state at a given structure shows against its single point, and is then listed as a doubt."}, "known_errors": ["This sort of step missed our check against measurements. Against 3 measured activation energies of hydrides' and HCl's sticking on Si(001) and Ge(001), with zero-point terms added and the lowest of our mechanisms for each, r²SCAN+rVV10 was off by 0.33 eV on average (98% of their mean size), and too low in each. On the same structures the error was 0.26 eV (77%) in HSE06-D3(BJ), 0.21 eV (62%) in rev-vdW-DF2, 0.19 eV (57%) in RPBE. An apparent activation energy of sticking is only a rough measure of the saddle's energy from the gas.", "In 94 random steps of this kind, a second search with two to four times the tries found a path more than 0.1 eV lower, or one with no barrier, in 6, where barriers averaged 1.0 eV. Six slower ones hadn't ended, and neither search can find a mechanism that wasn't among its routes.", "On our structures, mostly of non-metals, VASP's single points repeated 133 of r²SCAN+rVV10's barriers to 0.008 eV on average (1% of their mean size), and 159 reaction energies to 0.012 eV (1%). A finer k-mesh moved such values by under 0.01 eV on average (under 1%), and by 0.17 eV at most.", "Energies are electronic ones, extrapolated to no smearing, with no zero-point, thermal or entropy terms and no spin–orbit coupling. They hold for this slab and coverage, and the slab's size wasn't varied for this case."], "reacting_bonds": {"where_the_product's_search_began": "one BH₃ stays on a surface Ge atom", "bonds_to_form": ["B159–Ge11"], "bonds_to_break": ["B159–B160", "B159–H161", "B160–H162"]}, "outcome": "No path for this step was found, so the barrier is unknown. One search ended thus: “What was to leave only moved into another bond.” The surface after the step is the product that the potential put first, relaxed by DFT. The lowest product found is another.", "values": [{"quantity": "barrier", "definition": "No path was found.", "eV": null}, {"quantity": "adsorption energy", "definition": "The energy of the adsorbed complex less that of the reactants apart. It's negative where the gas binds, before it reacts. Only places near the reacting sites were searched.", "eV": {"r²SCAN+rVV10": -0.31, "HSE06-D3(BJ)": -0.41, "rev-vdW-DF2": -0.29, "RPBE": 0.21}, "agreement": "The slab's 3 methods with dispersion agree on the sign, and span 0.12 eV, or 39% of r²SCAN+rVV10's value. RPBE, without dispersion, has the opposite sign to r²SCAN+rVV10.", "zero_point_term_to_add_eV": {"r²SCAN+rVV10": 0.03}}, {"quantity": "reaction energy", "definition": "The energy of the products apart less that of the reactants apart. It's negative where the step releases energy.", "eV": {"r²SCAN+rVV10": 1.05, "HSE06-D3(BJ)": 1.04, "rev-vdW-DF2": 1.09, "RPBE": 1.21}, "agreement": "The slab's 3 methods with dispersion agree on the sign, and span 0.05 eV, or 5% of r²SCAN+rVV10's value. RPBE, without dispersion, has the same sign as r²SCAN+rVV10.", "zero_point_term_to_add_eV": {"r²SCAN+rVV10": -0.21}}, {"quantity": "reaction energy to the lowest product found", "definition": "The same equation's energy, to the lowest product of a separate search over sites and conformers, which was built by rule and relaxed by DFT. No path to that product was calculated. This case's series take this value. Its route or site, before it relaxed: one BH₃ stays on a surface Ge atom. In it Ge11 is bonded to B159, Ge27, Ge23 and Ge12; B159 is bonded to H163, H164, H162, Ge11 and Ge12; H162 is bonded to B159 and Ge12.", "eV": {"r²SCAN+rVV10": 0.64, "HSE06-D3(BJ)": 0.68, "rev-vdW-DF2": 0.86, "RPBE": 1.07}, "agreement": "The slab's 3 methods with dispersion agree on the sign, and span 0.22 eV, or 34% of r²SCAN+rVV10's value. RPBE, without dispersion, has the same sign as r²SCAN+rVV10."}], "states": {"about": "All of these are r²SCAN+rVV10's, unless a key names another method. An atom's number is its place in the cell, and a bonded neighbour is any atom within about 1.3 times the sum of the covalent radii, which at a saddle can be a mere contact. Energies count from the surface before the step, with any arriving gas far away. Stiff vibrations are the harmonic ones above 1300 cm⁻¹, of the atoms around the reacting bonds alone. Bader's charges are left out where their basins were doubtful, and on a slab with covalent bonds between like atoms, where their signs can mislead. Löwdin's are on another scale, and are too positive by the electrons that their orbitals miss, as their mean shows. A slab's gap and edges are those of the whole thin slab at its k-points, surface states and underside included, so they aren't the material's own. Those points omit Γ, so they can overstate even the slab's gap, and serve only to compare states. Where a molecule has no bound empty level, its LUMO is a state of its box. The dipole is the whole cell's, and is positive where its positive end is on top.", "in_order": [{"state": "the surface before the step", "is": "a minimum", "bonded_neighbours_Å": {"Ge11": "Ge23 2.40, Ge27 2.40, Ge12 2.50"}, "loewdin_charges_e": {"Ge11": 0.23, "mean of all atoms": 0.03}, "gap_eV": {"r²SCAN+rVV10": 1.11, "HSE06-D3(BJ)": 1.53}, "band_edges_from_the_vacuum_eV": {"r²SCAN+rVV10": {"highest_filled": -4.99, "lowest_empty": -3.88}, "HSE06-D3(BJ)": {"highest_filled": -5.17, "lowest_empty": -3.64}}, "dipole_e_Å": 0.2}, {"state": "the arriving gas", "is": "a molecule of B₂H₆", "lengths_Å": {"B159–B160": 1.75, "B159–H161": 1.31, "B160–H162": 1.31}, "stiff_vibrations_per_cm": [1711, 1884, 2027, 2189, 2600, 2614, 2691, 2706], "bonded_neighbours_Å": {"B159": "H163 1.19, H164 1.19, H162 1.31, H161 1.31, B160 1.75", "B160": "H166 1.19, H165 1.19, H161 1.31, H162 1.31, B159 1.75", "H161": "B160 1.31, B159 1.31", "H162": "B159 1.31, B160 1.31"}, "loewdin_charges_e": {"B159": -0.15, "B160": -0.15, "H161": 0.21, "H162": 0.21, "mean of all atoms": 0.05}, "homo_lumo_gap_eV": {"r²SCAN+rVV10": 6.54, "HSE06-D3(BJ)": 7.48}}, {"state": "the adsorbed complex", "is": "a minimum off the path, the lowest that was found with the gas whole, which may lie at another site", "energy_eV": -0.31, "lengths_Å": {"B159–B160": 1.75, "B159–H161": 1.31, "B160–H162": 1.33, "H163–Ge11": 2.17, "B159–Ge11": 3.01}, "stiff_vibrations_per_cm": [1664, 1840, 2036, 2169, 2412, 2616, 2673, 2716], "bonded_neighbours_Å": {"Ge11": "Ge27 2.41, Ge23 2.41, Ge12 2.52", "B159": "H164 1.19, H163 1.21, H161 1.31, H162 1.31, B160 1.75", "B160": "H165 1.19, H166 1.19, H162 1.33, H161 1.33, B159 1.75", "H161": "B159 1.31, B160 1.33", "H162": "B159 1.31, B160 1.33", "H163": "B159 1.21"}, "loewdin_charges_e": {"Ge11": 0.24, "B159": -0.15, "B160": -0.15, "H161": 0.21, "H162": 0.23, "H163": 0.06, "mean of all atoms": 0.03}, "gap_eV": {"r²SCAN+rVV10": 1.38, "HSE06-D3(BJ)": 1.8}, "dipole_e_Å": 0.38}, {"state": "the surface after the step", "is": "a minimum", "lengths_Å": {"B159–Ge11": 2.08}, "stiff_vibrations_per_cm": [2426, 2498, 2526], "bonded_neighbours_Å": {"Ge11": "B159 2.08, Ge27 2.44, Ge23 2.44, Ge12 2.50", "B159": "H164 1.21, H163 1.21, H162 1.21, Ge11 2.08", "H162": "B159 1.21"}, "loewdin_charges_e": {"Ge11": 0.26, "B159": -0.57, "H162": 0.04, "mean of all atoms": 0.03}, "gap_eV": {"r²SCAN+rVV10": 0.98, "HSE06-D3(BJ)": 1.41}, "band_edges_from_the_vacuum_eV": {"r²SCAN+rVV10": {"highest_filled": -5.36, "lowest_empty": -4.38}, "HSE06-D3(BJ)": {"highest_filled": -5.57, "lowest_empty": -4.16}}, "dipole_e_Å": -0.28}, {"state": "the leaving gas", "is": "a molecule of BH₃", "stiff_vibrations_per_cm": [2558, 2691, 2692], "bonded_neighbours_Å": {"B160": "H161 1.19, H166 1.19, H165 1.19", "H161": "B160 1.19"}, "loewdin_charges_e": {"B160": 0.02, "H161": 0.06, "mean of all atoms": 0.05}, "homo_lumo_gap_eV": {"r²SCAN+rVV10": 6.27, "HSE06-D3(BJ)": 7.17}}]}, "structures": {"about": "Positions in Å of the reacting groups and the atoms that hold them, with the vacuum along +z. The slab is periodic in its plane, so two bonded atoms may be printed a cell apart. The minima and saddles are r²SCAN+rVV10's.", "the surface before the step": "Ge11 8.78 7.69 14.85; Ge12 11.15 7.69 15.64; Ge23 7.76 5.73 13.90; Ge27 7.76 9.64 13.90", "the surface after the step": "Ge11 8.12 7.69 15.48; Ge12 10.54 7.69 14.85; Ge23 7.75 5.82 13.94; Ge27 7.75 9.55 13.94; B159 7.45 7.68 17.45; H162 6.25 7.68 17.26; H163 7.90 6.66 17.91; H164 7.89 8.71 17.91"}, "run_times": ["relaxations with the learned potential PET-MAD and D3(BJ) (158 atoms): 41 s on 8 vCPUs (AMD EPYC).", "search for the step's paths with the learned potential PET-MAD and D3(BJ), 2 runs (166 atoms): 4,524 to 11,404 s each on 16 vCPUs (AMD EPYC).", "r²SCAN+rVV10 relaxation in our DFT code, with the learned potential PET-MAD choosing the steps, 18 runs (158 to 166 atoms): 84 to 759 s each on 16 vCPUs (AMD EPYC, Intel Xeon).", "r²SCAN+rVV10 single point in our DFT code, with a search for lower electronic states, 18 runs (158 to 166 atoms): 131 to 402 s each on 16 vCPUs (AMD EPYC, AMD EPYC 9755, Intel Xeon).", "r²SCAN+rVV10 relaxation of a molecule in our DFT code, with the learned potential PET-MAD choosing the steps, 2 runs (4 to 8 atoms): 18 to 32 s each on 8 vCPUs (AMD EPYC, AMD EPYC 9755).", "r²SCAN+rVV10 single point of a molecule in our DFT code, with a search for lower electronic states, 2 runs (4 to 8 atoms): 19 to 31 s each on 8 vCPUs (AMD EPYC, AMD EPYC 9755).", "r²SCAN+rVV10 search for saddles and their ends in our DFT code, with the learned potential PET-MAD choosing the steps, 2 runs (166 atoms): 16,120 to 25,628 s each on 16 vCPUs (Intel Xeon).", "search for the lowest product with the learned potential PET-MAD and D3(BJ) (166 atoms): 334 s on 16 vCPUs (AMD EPYC).", "rev-vdW-DF2 single point in our DFT code, with a search for lower electronic states, 8 runs (158 to 166 atoms): 102 to 250 s each on 16 vCPUs (AMD EPYC, AMD EPYC 9755, Intel Xeon).", "RPBE single point in our DFT code, with a search for lower electronic states, 8 runs (158 to 166 atoms): 121 to 332 s each on 16 vCPUs (AMD EPYC, AMD EPYC 9755, Intel Xeon, Intel Xeon Platinum 8488C).", "HSE06-D3(BJ) single point in our DFT code, with a search for lower electronic states, 4 runs (158 to 166 atoms): 1,063 to 2,425 s each on 16 vCPUs (AMD EPYC, Intel Xeon, Intel Xeon Platinum 8375C).", "a run of our DFT code that needed more memory, 2 runs (162 to 166 atoms): 1,062 to 4,727 s each on 16 vCPUs (AMD EPYC, Intel Xeon).", "ωB97M-V single point in our DFT code, with a search for lower electronic states, 2 runs (162 to 166 atoms): 3,795 to 4,918 s each on 32 vCPUs (AMD EPYC 9755).", "rev-vdW-DF2 single point of a molecule in our DFT code, with a search for lower electronic states, 2 runs (4 to 8 atoms): 9 to 19 s each on 8 vCPUs (AMD EPYC, AMD EPYC 9755).", "RPBE single point of a molecule in our DFT code, with a search for lower electronic states, 2 runs (4 to 8 atoms): 6 to 10 s each on 8 vCPUs (AMD EPYC, AMD EPYC 9755).", "HSE06-D3(BJ) single point of a molecule in our DFT code, with a search for lower electronic states, 2 runs (4 to 8 atoms): 13 to 20 s each on 8 vCPUs (AMD EPYC, AMD EPYC 9755).", "r²SCAN+rVV10 force constants by finite differences in our DFT code, 6 runs (158 to 166 atoms): 497 to 2,486 s each on 16 vCPUs (AMD EPYC, AMD EPYC 9755, Intel Xeon).", "r²SCAN+rVV10 force constants by finite differences in our DFT code, 2 runs (4 to 8 atoms): 83 to 93 s each on 8 vCPUs (AMD EPYC, AMD EPYC 9755).", "HSE06-D3(BJ) single point in our DFT code, with a search for lower electronic states, 4 runs (158 to 166 atoms): 33 to 36 s each on one H100.", "ωB97M-V single point in our DFT code, with a search for lower electronic states, 2 runs (162 to 166 atoms): 111 to 116 s each on one H100."]}